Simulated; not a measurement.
{"formula": "SbN2F5", "space_group": "Immm", "property": "phonon spectrum", "method": {"name": "harmonic phonons by finite displacements in r²SCAN+rVV10", "program": "Our DFT code for the forces and phonopy 4.13 for the interpolation, with our own scripts for the force constants and sums", "known_error": "In our tests of r²SCAN, 11 of 136 crystals with a measured structure had an imaginary mode, and in 7 crystals whose lowest mode was at 20i to 73i cm⁻¹, VASP's lay within 9 cm⁻¹ of it."}, "notes": ["The LO–TO splitting is from Born charges and ε∞ found by perturbation theory in our DFT code with r²SCAN.", "The zone's boundary is listed only where a wave doubles the cell.", "A negative frequency is an imaginary one.", "Wavevectors q are in the reciprocal axes of the conventional cell.", "The values leave out spin–orbit coupling.", "The remaining notes are on the crystal's structure and ground state.", "The gap of a halide in r²SCAN+rVV10 is typically 25 to 35% too narrow, by our tests."], "caution": "Some of these results are doubtful; see the notes after them.", "values": {"has_imaginary_modes": null, "highest_frequency_cm-1": 2414, "optical_frequencies_at_gamma_cm-1": [56, 87, 92, 96, 104, 116, 139, 174, 178, 181, 185, 190, 261, 268, 293, 499, 638, 669, 710, 712, 2414], "frequencies_at_zone_boundary_cm-1": {"q = (1/2, 1/2, 0)": [16, 52, 60, 67, 70, 87, 89, 92, 117, 138, 139, 179, 247, 249, 250, 257, 294, 324, 539, 625, 671, 717, 719, 2414], "q = (0, 0, 1)": [20, 29, 42, 50, 88, 93, 94, 100, 137, 148, 163, 174, 180, 182, 190, 268, 281, 298, 499, 614, 665, 730, 737, 2414], "q = (1/2, 0, 1/2)": [23, 58, 60, 67, 76, 84, 86, 97, 106, 113, 156, 178, 247, 250, 253, 258, 293, 327, 539, 624, 671, 716, 720, 2414], "q = (0, 1/2, 1/2)": [28, 30, 42, 46, 79, 91, 102, 110, 126, 134, 163, 178, 182, 184, 190, 265, 290, 293, 499, 630, 667, 711, 744, 2414]}, "dispersion_cm-1": {"(ζ, 0, 0)": {"ζ = 0": [0, 0, 0, 56, 91, 92, 96, 104, 116, 139, 178, 181, 185, 190, 261, 268, 269, 293, 580, 638, 669, 710, 712, 2414], "ζ = 1/4*": [30, 31, 60, 82, 88, 98, 102, 107, 114, 132, 138, 146, 226, 228, 260, 265, 291, 296, 567, 633, 671, 711, 714, 2414], "ζ = 1/2*": [14, 55, 59, 68, 69, 84, 85, 103, 107, 113, 157, 179, 247, 250, 253, 257, 293, 325, 540, 624, 671, 716, 719, 2414], "ζ = 7/12*": [-17, 36, 55, 75, 82, 84, 86, 105, 111, 113, 158, 175, 241, 245, 256, 262, 293, 316, 533, 621, 670, 719, 723, 2414], "ζ = 3/4*": [-11, 34, 42, 83, 88, 89, 104, 118, 122, 128, 143, 156, 220, 227, 264, 264, 273, 295, 519, 617, 668, 725, 730, 2414], "ζ = 1": [20, 29, 42, 50, 88, 93, 94, 100, 137, 148, 163, 174, 180, 182, 190, 268, 281, 298, 499, 614, 665, 730, 737, 2414]}, "(0, ζ, 0)": {"ζ = 0": [0, 0, 0, 56, 87, 93, 96, 104, 116, 139, 174, 178, 181, 185, 190, 268, 287, 293, 499, 638, 669, 712, 738, 2414], "ζ = 1/4*": [9, 22, 23, 54, 83, 92, 100, 109, 119, 137, 170, 176, 182, 187, 190, 270, 285, 294, 499, 634, 668, 716, 737, 2414], "ζ = 1/2*": [20, 35, 37, 52, 79, 91, 103, 113, 126, 136, 167, 172, 183, 187, 190, 273, 279, 296, 499, 626, 667, 725, 734, 2414], "ζ = 3/4*": [27, 29, 42, 50, 82, 92, 97, 107, 134, 143, 166, 170, 182, 185, 190, 272, 279, 297, 499, 617, 665, 731, 733, 2414], "ζ = 1": [20, 29, 42, 50, 88, 93, 94, 100, 137, 148, 163, 174, 180, 182, 190, 268, 281, 298, 499, 614, 665, 730, 737, 2414]}, "(0, 0, ζ)": {"ζ = 0": [0, 0, 0, 56, 87, 92, 97, 104, 116, 139, 174, 178, 181, 185, 190, 261, 292, 293, 499, 638, 669, 710, 739, 2414], "ζ = 1/4*": [8, 20, 23, 53, 88, 93, 95, 101, 119, 139, 169, 181, 183, 183, 190, 262, 288, 295, 499, 634, 668, 713, 739, 2414], "ζ = 1/2*": [14, 34, 40, 45, 88, 93, 93, 98, 127, 142, 166, 179, 181, 185, 190, 264, 284, 297, 499, 625, 667, 721, 738, 2414], "ζ = 3/4*": [18, 35, 40, 48, 88, 93, 94, 99, 134, 146, 164, 175, 181, 184, 190, 267, 282, 298, 499, 617, 665, 727, 738, 2414], "ζ = 1": [20, 29, 42, 50, 88, 93, 94, 100, 137, 148, 163, 174, 180, 182, 190, 268, 281, 298, 499, 614, 665, 730, 737, 2414]}}, "density_of_states": {"bin_width_cm-1": 200, "percent_of_modes": [52, 23, 4, 17, 0, 0, 0, 0, 0, 0, 0, 0, 4], "percent_imaginary": 0.4}, "mean_frequency_cm-1": null, "zero_point_energy_meV_per_atom": null, "vibrational_entropy_J_per_K_mol_atoms": null, "isochoric_heat_capacity_J_per_K_mol_atoms": null}, "structure": {"cell": {"a": 4.052, "b": 7.412, "c": 8.667}, "sites": [["Sb", "2a", 0, 0, 0], ["N", "4h", 0, 0.0738, 0.5], ["F", "2b", 0, 0.5, 0.5], ["F", "8l", 0, 0.1759, 0.1521]], "relaxed_in": "r²SCAN+rVV10", "starting_structure": "a calculated one from the Alexandria database"}, "ground_state": {"method": "r²SCAN+rVV10", "program": "our DFT code", "energy_above_hull_meV_per_atom": 21, "magnetic_order": "none"}, "notes_on_the_results": {"notes": ["The force constants are from frozen waves at 10 distinct wavevectors, on a superlattice that is at least 14 Å across. One more wave was calculated, where the interpolation was imaginary. 3 further waves were calculated apart, and the interpolation doesn't use them.", "It isn't settled whether any mode is imaginary. The lowest calculated mode is 12i cm⁻¹ at q = (1/2, 1/2, 1/2). That mode's stiffness is within the calculation's noise of zero. It has 89% of its kinetic energy on F. F moves furthest.", "The optical frequencies at Γ are without the shift of the longitudinal modes, which takes none above the highest.", "The sums over the modes don't count as values, since they need every mode to be real, which is in doubt. With every imaginary mode, which is 0.4% of all, taken as a real one of the same size, the sums over the zone give a mean frequency of 347 cm⁻¹, a zero-point energy of 64.6 meV per atom, and at 298 K an entropy of 30.9 and a heat capacity of 20.1 J/(K·mol of atoms). The lowest gap in the spectrum runs from 327 to 499 cm⁻¹.", "The dispersion's lines are in the reciprocal axes of the conventional cell, and run from Γ up to the wave that doubles the primitive cell. A point with * is interpolated, which is least sure for the lowest branches, and can make a real mode imaginary. At ζ = 0 the longitudinal modes have their shift for that direction. A mode with * that lies below the lowest calculated one may be the interpolation's own error. Here the interpolation may well make the lowest modes too soft.", "The remaining notes are on the crystal's structure and ground state.", "The crystal's relaxation began in space group C2/m with 8 atoms in the primitive cell, and ended within 0.03 Å of the higher symmetry of space group Immm.", "Learned potentials relaxed some other structures of this formula and put them higher, and DFT didn't calculate them, so one may still be lower."]}, "run_times": {"this_property": ["Our DFT code, r²SCAN+rVV10 single point, 44 runs: from 6 s (8 atoms, 108 k-points) to 22 s (16 atoms, 48 k-points) on 4 vCPUs (AMD EPYC), summing to 11 min.", "Our DFT code, r²SCAN+rVV10 single point, 72 runs: from 8 s (24 atoms, 32 k-points) to 21 s (48 atoms, 16 k-points) on 16 vCPUs (AMD EPYC), summing to 17 min.", "Our DFT code, r²SCAN DFPT permittivity and Born charges with their ground state (8 atoms, 81 k-points, further k-points of its own for the field's response): 11 s on 4 vCPUs (AMD EPYC).", "phonopy, phonon spectrum and thermal properties from given force constants (8 atoms): 3 s on 4 vCPUs (AMD EPYC).", "phonopy, phonon density of states from given force constants (8 atoms): 2 s on 4 vCPUs (AMD EPYC).", "phonopy, phonon dispersion from given force constants (8 atoms): 2 s on 4 vCPUs (AMD EPYC).", "Together these used 5.3 vCPU-hours."]}}